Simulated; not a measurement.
{"title": "A matched pair for the selective deposition of HfO₂: HfI₄, with SiMe₂(NMe₂)₂ as the inhibitor, on W(110) and on SiO₂", "precursor": "HfI₄ [hafnium tetraiodide]", "inhibitor": "SiMe₂(NMe₂)₂ [bis(dimethylamino)dimethylsilane]", "co-reactant": "H₂O [water]", "series": ["Selective deposition: each precursor, after SiMe₂(NMe₂)₂ [bis(dimethylamino)dimethylsilane], on two surfaces. The first is bare W(110), and the second is amorphous SiO₂ with 4.1 OH per nm²", "Selective deposition: HfI₄ [hafnium tetraiodide], after each inhibitor, on two surfaces. The first is bare W(110), and the second is amorphous SiO₂ with 4.1 OH per nm²"], "method": "Plane-wave PAW DFT, on periodic slabs. Learned potentials quenched any glass and proposed the poses and paths, and r²SCAN+rVV10 refined the lowest, so it gives the structures, bond lengths and charges. The other functionals' energies are single points on those structures, with hybrids only where the slab has a gap. A lower pose or path may exist, and only a few sorts of first reaction were searched. On a layer those were up to three sorts at what is left of the surface, and one attack on the inhibitor.", "known_errors": "Such calculations failed our test of whether they predict a measured selectivity. A kinetic rule, which we fixed beforehand, turned their energies into a call of growth on one surface, on the other, or with no selectivity. It was right for 22 of 50 published cases (44%), where always saying “no selectivity” is right for 25. Of the 25 selective cases it got 6 and had 3 backwards, and it called 9 of the other 25 selective. Where all the functionals agreed it was right for 19 of 38. On 24 further cases it got 11, as does that same guess. This tests the slabs, the energies and that rule together, and says nothing of any one energy's accuracy. The simpler comparisons of rates that are given here weren't tested themselves, and neither they nor the methods' agreement should be read as a forecast of whether or where a film grows. Each surface is one small, ideal patch, which is taken to stay as it is. A rate is that of the most reactive site that was found, however scarce, so a face with few such sites can seem as reactive as one with many. Steps, grain boundaries, dirt, later reactions, the precursor's decomposition in the gas and the growth of nuclei are left out, so a ratio of first steps' rates isn't a film's selectivity. This method's transition states missed our check against measurements: r²SCAN+rVV10 put 18 of 19, mostly of small molecules on silicon and metals, lower against the gas than experiments do, and was off by 0.38 eV on average (76% of their mean size, or 3.7 decades in a rate at 250 °C), and rev-vdW-DF2 by 0.30 eV (59%). A second check judged r²SCAN+rVV10's mean errors by pass marks that we fixed beforehand. Its measurements are mostly of small molecules, and its desorptions mostly of weakly bound ones, near 200 K. The 55 free-energy barriers to desorption from metals were 22% off, mostly too high, which passes, but is no better than guessing one value for all (rev-vdW-DF2 was 30% off, mostly too low, and misses). Without Au and Ag r²SCAN+rVV10's error is 32%, which would miss. The 31 on bare oxides and graphite were 18% off, which passes (rev-vdW-DF2 was 29% off, and misses). The 20 prefactors of desorption were 1.5 decades off, mostly too high, which only just passes, but is no better than guessing one value for all. The 16 free-energy barriers to a first reaction on metals were 26% off, mostly too low, which misses (rev-vdW-DF2 was 26% off, mostly too low, and misses). The 14 free-energy barriers to a layer's decomposition on metals were 51% off, mostly too high, which misses, and is no better than guessing one value for all (rev-vdW-DF2 was 50% off, and misses). The worst was four times too high, in a perfect layer that left its fragments no free site, and 3 more layers gave no value. The 10 chances that a precursor reacts at a collision were 4.2 decades off, too high in 8, which misses, and is no better than guessing one value for all (rev-vdW-DF2 was 4.0 decades off, too high in 8, and misses). About half of those references are our estimates from the dose that saturates a face, whereas the calculation is for its best site. The 12 chances that H₂ or CH₄ reacts at a collision with a metal were 1.6 decades off, too high in 12, which passes (rev-vdW-DF2 was 1.0 decades off, too high in 10, and passes). The 43 full layers' densities were 27% off, which misses. On metals the outcome was right for 42 of 43 molecules that react on heating, and 18 of 27 that leave whole, which misses. Another 5 of its slowest cases hadn't ended. No rate was checked for a precursor of Mo, Ru or Hf, on a native oxide, or for any precursor on a layer. The SiO₂ slab isn't in its lowest form. The values here count from the slab as it was prepared, unless they say otherwise.", "definitions": "Energies are electronic ones, in eV, with no zero-point term. A binding energy, a top and a reaction energy count from the surface and the molecule apart, and are negative where they lie lower. A reaction's top is its highest saddle, or what stands in for one, and its products may lie higher still. Its barrier is that top above the whole molecule's bound state, as it's given. No barrier was searched between that state and the gas or a path's start, so the desorption barrier is taken as the binding's size. A reaction's values are those of the site where its path was followed, and its product may lie lower at another. A table of the fastest reaction's rates takes each method's own fastest at each temperature. But on a layer each reaction's way in from the gas was followed too, and gives the top where it's the harder step. A layer's loss counts from the intact layer, with any co-reactant apart. It's that of one of the better-held molecules, so a weaker one may go sooner, and the last ones later. A method that has no value for it is given r²SCAN+rVV10's in the fates. Those and the uptakes are a freshly dosed layer's, before any co-reactant. A star marks what is bound to the surface, and ·H a molecule or ligand that has taken up a hydrogen.", "rates": {"about": "Rates are by transition-state theory, from each named method's energies on r²SCAN+rVV10's structures, with a value for each temperature. The spread is the range of the methods' logarithms. rev-vdW-DF2 and optB88-vdW are close kin, so their agreement shows little. Gases are ideal, with their translation, rigid rotation, symmetry number and spin. Calculated vibrations are r²SCAN+rVV10's harmonic ones, of the whole molecule and of the surface's light atoms that it engages. A small imaginary one counts as real, and any under 50 cm⁻¹ is raised to that. Vibrations from the clean face are r²SCAN+rVV10's harmonic ones for the same sort of state without the inhibitor, so they leave out any entropy that crowding takes. Estimated vibrations come from a rule of ours, which turns a gas's rigid motions into soft vibrations and is fitted to calculated ones, so their prefactors are only typical ones. On 919 calculated states, most of them outside that fit, it misses the free energy's thermal part by 12% on average (about 13-fold in a rate at 280 °C), and by far more with bulky ligands, so it's shifted to match a like calculated state where there is one. Every site is taken to cover 0.2 nm², to match the calculated one, to ignore its neighbours and to trap each molecule that strikes it while it's empty. Desorption follows from that by detailed balance. “At once” marks a constant over kT/h, about 10¹³ s⁻¹, where this theory fails and no spread is given. A reaction's rate is how fast an unreacted site is converted for good, if that were its only reaction. A product can fall back until its by-product leaves, or until a further step uses it up, which is assumed to take a second. Only the time that a site spends unreacted is counted, unless a reaction's note says otherwise, so a rate can exceed that step's. A reaction with no barrier, whose product lies below the bound molecule, is taken straight from the gas, with no wait as that molecule, so its rate is an upper limit. A layer's group that leaves as a molecule counts as lost only once it's in the gas. An H atom that splits off an arriving molecule on a metal is assumed not to return. The rate includes the wait for a molecule, so it can't exceed the collisions, and methods that all reach that limit may still differ on the barrier. Tunnelling, other conformers and a weakly bound molecule's free gliding are left out, so the spread isn't the whole error. These are single steps on an ideal face, and not rates of growth.", "celsius": [150, 250, 350], "pressures_Pa": {"precursor": 10, "inhibitor": 100, "co-reactant": 100}}, "surfaces": {"W(110)": {"is": "bare W(110)", "work_function_eV": {"r²SCAN+rVV10": 4.99}}, "SiO₂": {"is": "amorphous SiO₂ with 4.1 OH per nm²", "note": "This is one patch of 1.5 nm² of one glass, whose sites differ from each other and from other patches'. It has strained small rings, and hollows about 5 Å deep.", "its_form_here": "These are the values of another form of the surface, 0.02 eV below the prepared one in r²SCAN+rVV10, to which it relaxed once a molecule was taken off.", "slab's_band_edges_from_the_vacuum_eV": {"r²SCAN+rVV10": {"highest_filled": -7.92, "lowest_empty": -1.74}, "HSE06-D3(BJ)": {"highest_filled": -8.86, "lowest_empty": -1.55}}}}, "precursor_on_the_clean_surfaces": {"W(110)": {"cell": "1.13 nm², 64 atoms before the gas, 3×3 k-points and 510 eV", "whole_molecule": {"held_by": "4 bonds between its Hf and the face's W and 8 bonds between its I and the face's W", "shortest_distances_Å": {"its Hf to the face's W": 2.75, "its I to the face's W": 2.88}, "its_most_stretched_bond": "Hf–I, by 20%", "bader_charge_of_the_bound_molecule_e": -0.61, "binding_energy_eV": {"r²SCAN+rVV10": -5.53, "rev-vdW-DF2": -4.93, "optB88-vdW": -4.64, "spread": "0.89 eV (16%)"}, "vibrations": "calculated", "desorption": {"log10_prefactor_per_second_at_250_C": 18.0, "log10_rate_constant_per_second": {"r²SCAN+rVV10": [-46.6, -34.3, -25.9], "rev-vdW-DF2": [-39.4, -28.4, -21.0], "optB88-vdW": [-36.0, -25.7, -18.7], "spread": [10.6, 8.6, 7.2]}}}, "fastest_reaction_by_r²SCAN+rVV10_at_250_C": {"equation": "HfI₄ → HfI₃* + I*", "doubts": ["Some of these results are doubtful; see the notes after them."], "sort": "scission of its Hf–I bond", "lengths_at_its_top_Å": {"Hf–I, parting": 4.06}, "bader_charge_of_the_gas's_atoms_at_its_end_e": -0.66, "barrier_eV": {"r²SCAN+rVV10": 0.34, "rev-vdW-DF2": 0.22, "optB88-vdW": 0.17, "spread": "0.17 eV (50%)"}, "top_eV": {"r²SCAN+rVV10": -5.19, "rev-vdW-DF2": -4.7, "optB88-vdW": -4.47, "spread": "0.72 eV (14%)"}, "reaction_energy_eV": {"r²SCAN+rVV10": -5.5, "rev-vdW-DF2": -4.94, "optB88-vdW": -4.68, "spread": "0.82 eV (15%)"}, "vibrations": "calculated", "log10_prefactor_per_second_at_250_C": 12.3, "notes_on_the_results": {"doubts": ["By r²SCAN+rVV10 at 250 °C its product mostly falls back, so its rate rests on the assumed further step, and would be higher if that is quicker, as when its parts move apart on the metal or one of them desorbs."]}}, "log10_rate_of_the_fastest_reaction_per_site_per_second": {"r²SCAN+rVV10": [-0.4, -0.3, -0.3], "rev-vdW-DF2": [0.2, 0.1, 0.1], "optB88-vdW": [0.4, 0.3, 0.3], "spread": [0.8, 0.6, 0.6]}}, "SiO₂": {"cell": "1.45 nm², 101 atoms before the gas, 1×1 k-points and 540 eV", "whole_molecule": {"held_by": "2 bonds between its Hf and the face's O and 1 hydrogen bond between its I and the face's H", "shortest_distances_Å": {"its Hf to the face's O": 2.27, "its I to the face's H": 2.64}, "its_most_stretched_bond": "Hf–I, by 6%", "bader_charge_of_the_bound_molecule_e": -0.02, "binding_energy_eV": {"r²SCAN+rVV10": -1.35, "rev-vdW-DF2": -1.09, "optB88-vdW": -1.35, "HSE06-D3(BJ)": -1.64, "ωB97M-V": -1.52, "spread": "0.55 eV (41%)"}, "vibrations": "calculated", "desorption": {"log10_prefactor_per_second_at_250_C": 18.6, "log10_rate_constant_per_second": {"r²SCAN+rVV10": [3.4, 6.3, 8.3], "rev-vdW-DF2": [6.5, 8.8, 10.4], "optB88-vdW": [3.4, 6.3, 8.3], "HSE06-D3(BJ)": [0.0, 3.5, 5.9], "ωB97M-V": [1.4, 4.7, 6.9], "spread": [6.5, 5.3, 4.5]}}}, "fastest_reaction_by_r²SCAN+rVV10_at_250_C": {"equation": "O–H* + HfI₄ → O–HfI₃* + HI", "sort": "exchange of its I with the face's O–H", "lengths_at_its_top_Å": {"O–H, parting": 1.35, "H–I, forming": 1.8, "Hf–O, forming": 2.02}, "barrier_eV": {"r²SCAN+rVV10": 0.54, "rev-vdW-DF2": 0.51, "optB88-vdW": 0.49, "HSE06-D3(BJ)": 0.7, "ωB97M-V": 0.7, "spread": "0.21 eV (39%)"}, "top_eV": {"r²SCAN+rVV10": -0.81, "rev-vdW-DF2": -0.58, "optB88-vdW": -0.86, "HSE06-D3(BJ)": -0.94, "ωB97M-V": -0.83, "spread": "0.36 eV (44%)"}, "reaction_energy_with_the_by_product_in_the_gas_eV": {"r²SCAN+rVV10": -0.58, "rev-vdW-DF2": -0.41, "optB88-vdW": -0.64, "HSE06-D3(BJ)": -0.67, "ωB97M-V": -0.8, "spread": "0.39 eV (67%)"}, "the_same_with_the_product_settled_to_a_lower_form_which_the_rates_do_not_use_eV": {"r²SCAN+rVV10": -0.7, "rev-vdW-DF2": -0.58, "optB88-vdW": -0.75, "HSE06-D3(BJ)": -0.79, "ωB97M-V": -0.87, "spread": "0.29 eV (41%)"}, "desorption_barrier_of_the_by_product_eV": {"r²SCAN+rVV10": 0.32, "rev-vdW-DF2": 0.29, "optB88-vdW": 0.37, "HSE06-D3(BJ)": 0.41, "ωB97M-V": 0.3, "spread": "0.12 eV (38%)"}, "vibrations": "calculated", "log10_prefactor_per_second_at_250_C": 13.8}, "log10_rate_of_the_fastest_reaction_per_site_per_second": {"r²SCAN+rVV10": [4.0, 3.9, 3.9], "rev-vdW-DF2": [4.0, 3.9, 3.7], "optB88-vdW": [4.0, 3.9, 3.9], "HSE06-D3(BJ)": [4.0, 3.9, 3.9], "ωB97M-V": [4.0, 3.9, 3.9], "spread": [0.0, 0.0, 0.2]}}}, "inhibitor_on_the_clean_surfaces": {"W(110)": {"cell": "1.13 nm², 64 atoms before the gas, 3×3 k-points and 510 eV", "whole_molecule": {"held_by": "2 bonds between its N and the face's W", "shortest_distances_Å": {"its N to the face's W": 2.38}, "its_most_stretched_bond": "Si–N, by 5%", "bader_charge_of_the_bound_molecule_e": -0.11, "binding_energy_eV": {"r²SCAN+rVV10": -1.95, "rev-vdW-DF2": -1.6, "optB88-vdW": -1.61, "spread": "0.35 eV (18%)"}, "vibrations": "calculated", "desorption": {"log10_prefactor_per_second_at_250_C": 20.9, "log10_rate_constant_per_second": {"r²SCAN+rVV10": [-1.4, 2.9, 5.7], "rev-vdW-DF2": [2.7, 6.2, 8.5], "optB88-vdW": [2.5, 6.1, 8.4], "spread": [4.1, 3.3, 2.8]}}}, "fastest_reaction_by_r²SCAN+rVV10_at_250_C": {"equation": "SiMe₂(NMe₂)₂ → C₆H₁₇N₂Si* + H*, by C–H scission", "sort": "scission of one of its C–H bonds", "lengths_at_its_top_Å": {"C–H, parting": 1.41}, "bader_charge_of_the_gas's_atoms_at_its_end_e": -0.96, "barrier_eV": {"r²SCAN+rVV10": 0.21, "rev-vdW-DF2": 0.23, "optB88-vdW": 0.34, "spread": "0.13 eV (62%)"}, "top_eV": {"r²SCAN+rVV10": -1.74, "rev-vdW-DF2": -1.37, "optB88-vdW": -1.27, "spread": "0.47 eV (27%)"}, "vibrations": "calculated and estimated", "log10_prefactor_per_second_at_250_C": 12.4}, "log10_rate_of_the_fastest_reaction_per_site_per_second": {"r²SCAN+rVV10": [5.3, 5.3, 5.2], "rev-vdW-DF2": [5.3, 5.3, 5.2], "optB88-vdW": [5.3, 5.3, 5.2], "spread": [0.0, 0.0, 0.0]}, "other_reactions": [{"equation": "SiMe₂(NMe₂)₂ → SiMe₂(NMe₂)* + NMe₂*", "doubts": ["Some of these results are doubtful; see the notes after them."], "notes_on_the_results": {"doubts": ["On its path the molecule comes near its periodic image, so the values include that contact.", "Its reaction energy is that of a lower form of the product, to which no way was calculated."]}}]}, "SiO₂": {"cell": "1.45 nm², 101 atoms before the gas, 1×1 k-points and 540 eV", "whole_molecule": {"held_by": "2 hydrogen bonds between its N and the face's H", "shortest_distances_Å": {"its N to the face's H": 1.6}, "bader_charge_of_the_bound_molecule_e": 0.17, "binding_energy_eV": {"r²SCAN+rVV10": -1.3, "rev-vdW-DF2": -1.23, "optB88-vdW": -1.45, "HSE06-D3(BJ)": -1.28, "ωB97M-V": -1.21, "spread": "0.24 eV (18%)"}, "vibrations": "calculated", "desorption": {"log10_prefactor_per_second_at_250_C": 20.2, "log10_rate_constant_per_second": {"r²SCAN+rVV10": [5.7, 8.5, 10.3], "rev-vdW-DF2": [6.5, 9.1, 10.9], "optB88-vdW": [3.9, 7.0, 9.1], "HSE06-D3(BJ)": [5.9, 8.6, 10.4], "ωB97M-V": [6.7, 9.3, 11.0], "spread": [2.8, 2.3, 1.9]}}}, "fastest_reaction_by_r²SCAN+rVV10_at_250_C": {"equation": "O–H* + SiMe₂(NMe₂)₂ → O–SiMe₂(NMe₂)* + HNMe₂", "sort": "exchange of its NMe₂ with the face's O–H", "lengths_at_its_top_Å": {"O–H, parting": 1.95, "H–N, forming": 1.02, "Si–O, forming": 2.2}, "barrier_eV": {"r²SCAN+rVV10": 0.5, "rev-vdW-DF2": 0.55, "optB88-vdW": 0.45, "HSE06-D3(BJ)": 0.6, "ωB97M-V": 0.35, "spread": "0.25 eV (50%)"}, "top_eV": {"r²SCAN+rVV10": -0.8, "rev-vdW-DF2": -0.68, "optB88-vdW": -0.99, "HSE06-D3(BJ)": -0.69, "ωB97M-V": -0.86, "spread": "0.31 eV (39%)"}, "desorption_barrier_of_the_by_product_eV": {"r²SCAN+rVV10": 0.41, "rev-vdW-DF2": 0.37, "optB88-vdW": 0.54, "HSE06-D3(BJ)": 0.41, "ωB97M-V": 0.45, "spread": "0.17 eV (41%)"}, "vibrations": "calculated", "log10_prefactor_per_second_at_250_C": 11.3}, "log10_rate_of_the_fastest_reaction_per_site_per_second": {"r²SCAN+rVV10": [3.6, 2.3, 1.4], "rev-vdW-DF2": [2.3, 1.2, 0.4], "optB88-vdW": [4.6, 4.1, 2.9], "HSE06-D3(BJ)": [2.3, 1.2, 0.4], "ωB97M-V": [4.4, 2.9, 1.8], "spread": [2.3, 2.9, 2.5]}}}, "inhibitor_layers": {"W(110)": {"form": "a layer of SiC₄H₁₂N and C₂H₆N from SiMe₂(NMe₂)₂, held by Si–W and N–W bonds (SiMe₂(NMe₂)₂ → SiC₄H₁₂N* + C₂H₆N*)", "molecules_in_the_cell": 2, "molecules_per_nm2": 1.3, "height_Å": 4.6, "bonds_to_the_face_of_its_largest_fragment": {"Si–W": {"for_each_molecule": 2.0, "mean_Å": 2.73}, "N–W": {"for_each_molecule": 1.0, "mean_Å": 2.28}}, "share_of_the_face_hidden_from_above": 0.83, "widest_opening_from_above_Å": 2.0, "widest_opening_with_one_missing_Å": 6.2, "energy_of_adding_the_first_eV": {"r²SCAN+rVV10": -3.34, "rev-vdW-DF2": -3.0, "optB88-vdW": -2.93, "spread": "0.41 eV (12%)"}, "loss_by_heat": {"equation": "C₄H₁₂NSi* → CH₃* + C₃H₉NSi*", "doubts": ["Only the scission of one of each molecule's Si–C bonds was searched. Its other bonds may part far sooner.", "Some of these results are doubtful; see the notes after them."], "top_eV": {"r²SCAN+rVV10": 0.74, "rev-vdW-DF2": 0.73, "optB88-vdW": 0.76, "spread": "0.03 eV (4%)"}, "reaction_energy_eV": {"r²SCAN+rVV10": 0.48, "rev-vdW-DF2": 0.46, "optB88-vdW": 0.49, "spread": "0.03 eV (6%)"}, "vibrations": "calculated and estimated", "log10_rate_of_crossing_its_top_per_molecule_per_second": {"r²SCAN+rVV10": [4.2, 5.9, 7.0], "rev-vdW-DF2": [4.4, 6.0, 7.1], "optB88-vdW": [4.0, 5.7, 6.9], "spread": [0.4, 0.3, 0.2]}, "notes_on_the_results": {"doubts": ["By r²SCAN+rVV10 at 250 °C its product mostly falls back, so its rate of crossing is an upper limit on its decomposing by this path.", "In C₄H₁₂NSi* → CH₃* + C₃H₉NSi* nothing was followed to the gas. Its products lie where the path ended, which may be far above their lowest places. So the molecule may decompose nearly as fast as it crosses that top."]}}, "loss_by_H₂O": {"equation": "C₄H₁₂NSi* + H₂O → C₄H₁₃NOSi + H*", "doubts": ["Some of these results are doubtful; see the notes after them."], "top_eV": {"r²SCAN+rVV10": -0.08, "rev-vdW-DF2": 0.04, "optB88-vdW": 0.07, "spread": "0.15 eV"}, "reaction_energy_with_the_by_product_in_the_gas_eV": {"r²SCAN+rVV10": 0.48, "rev-vdW-DF2": 0.45, "optB88-vdW": 0.45, "spread": "0.03 eV (6%)"}, "vibrations": "calculated", "log10_rate_per_molecule_per_second": {"r²SCAN+rVV10": [-5.7, -0.9, 2.3], "rev-vdW-DF2": [-2.1, 1.9, 2.4], "optB88-vdW": [-2.4, 1.7, 2.1], "spread": [3.6, 2.8, 0.3]}, "notes_on_the_results": {"doubts": ["Its path passes through a minimum at -1.71 eV in r²SCAN+rVV10, and its rate includes the wait there, with another state's vibrations standing in for that minimum's.", "The layer is crowded, in that its weakest molecule gains 0.4 eV less than a lone one in r²SCAN+rVV10. Any one molecule's loss can relieve that, so a fast loss may only thin the layer."]}}}, "SiO₂": {"form": "a layer of SiC₄H₁₂N from SiMe₂(NMe₂)₂, held by Si–O bonds, in place of some of the face's H (SiMe₂(NMe₂)₂ + H* → SiC₄H₁₂N* + C₂H₇N)", "molecules_in_the_cell": 3, "molecules_per_nm2": 2.1, "height_Å": 3.8, "bonds_to_the_face": {"Si–O": {"for_each_molecule": 1.0, "mean_Å": 1.68}}, "share_of_the_face_hidden_from_above": 0.74, "widest_opening_from_above_Å": 4.0, "widest_opening_with_one_missing_Å": 6.1, "face's_protons_left_in_the_cell": {"O–H": 3}, "energy_of_adding_the_first_eV": {"r²SCAN+rVV10": -1.47, "rev-vdW-DF2": -1.4, "optB88-vdW": -1.56, "HSE06-D3(BJ)": -1.49, "ωB97M-V": -1.41, "spread": "0.16 eV (11%)"}, "loss_by_heat": {"equation": "C₄H₁₂NOSi* + H* → C₄H₁₃NOSi", "doubts": ["Some of these results are doubtful; see the notes after them."], "top_eV": {"r²SCAN+rVV10": 2.06, "rev-vdW-DF2": 1.89, "optB88-vdW": 1.96, "HSE06-D3(BJ)": 2.03, "ωB97M-V": 2.03, "spread": "0.17 eV (8%)"}, "reaction_energy_with_the_by_product_in_the_gas_eV": {"r²SCAN+rVV10": 2.52, "rev-vdW-DF2": 2.26, "optB88-vdW": 2.59, "HSE06-D3(BJ)": 2.54, "ωB97M-V": 2.56, "spread": "0.33 eV (13%)"}, "vibrations": "calculated", "log10_rate_per_molecule_per_second": {"r²SCAN+rVV10": [-11.2, -6.6, -3.4], "rev-vdW-DF2": [-9.2, -4.9, -2.0], "optB88-vdW": [-10.5, -5.7, -2.6], "HSE06-D3(BJ)": [-10.9, -6.3, -3.2], "ωB97M-V": [-10.9, -6.3, -3.2], "spread": [2.0, 1.7, 1.4]}, "notes_on_the_results": {"doubts": ["Another proposed path, which might be lower, came to nothing in DFT.", "A path with a saddle 0.22 eV lower was passed over, for its poorer product or its other stages.", "The layer is crowded, in that its weakest molecule gains 0.5 eV less than a lone one in r²SCAN+rVV10. Any one molecule's loss can relieve that, so a fast loss may only thin the layer."]}}, "loss_by_H₂O": {"equation": "C₄H₁₂NSi* + H₂O → C₄H₁₃NOSi + H*", "doubts": ["Some of these results are doubtful; see the notes after them."], "top_eV": {"r²SCAN+rVV10": 0.93, "rev-vdW-DF2": 0.92, "optB88-vdW": 0.92, "HSE06-D3(BJ)": 1.05, "ωB97M-V": 1.04, "spread": "0.13 eV (14%)"}, "reaction_energy_with_the_by_product_in_the_gas_eV": {"r²SCAN+rVV10": 0.35, "rev-vdW-DF2": 0.25, "optB88-vdW": 0.52, "HSE06-D3(BJ)": 0.47, "ωB97M-V": 0.52, "spread": "0.27 eV (77%)"}, "vibrations": "calculated", "log10_rate_per_molecule_per_second": {"r²SCAN+rVV10": [-10.5, -8.3, -6.8], "rev-vdW-DF2": [-10.3, -8.2, -6.7], "optB88-vdW": [-10.3, -8.2, -6.7], "HSE06-D3(BJ)": [-11.8, -9.4, -7.7], "ωB97M-V": [-11.7, -9.3, -7.7], "spread": [1.5, 1.2, 1.0]}, "notes_on_the_results": {"doubts": ["The layer is crowded, in that its weakest molecule gains 0.5 eV less than a lone one in r²SCAN+rVV10. Any one molecule's loss can relieve that, so a fast loss may only thin the layer."]}}}}, "precursor_on_a_full_layer": {"W(110)": {"note": "These take the layer as given, though r²SCAN+rVV10 doesn't show it to stay at 150 or 250 or 350 °C.", "cell": "1.48 nm², with 138 atoms in the slab and its layer, 2×2 k-points and a cutoff of 510 eV", "whole_molecule": {"held_by": "no bond or hydrogen bond, going by distances", "shortest_distances_Å": {"its I to an inhibitor's H": 3.1}, "height_of_its_Hf_above_the_undisturbed_layer's_highest_heavy_atom_Å": 3.2, "bader_charge_of_the_bound_molecule_e": -0.07, "binding_energy_eV": {"r²SCAN+rVV10": -0.58, "rev-vdW-DF2": -0.5, "optB88-vdW": -0.69, "spread": "0.19 eV (33%)"}, "vibrations": "estimated", "desorption": {"log10_rate_constant_per_second": {"r²SCAN+rVV10": [12.2, "at once", "at once"], "rev-vdW-DF2": ["at once", "at once", "at once"], "optB88-vdW": [10.9, 12.2, "at once"]}}}, "fastest_reaction_by_r²SCAN+rVV10_at_250_C": {"equation": "[C₂H₆N]* + HfI₄ → I* + [C₂H₆N]HfI₃, where the inhibitor's group is in square brackets", "doubts": ["Some of these results are doubtful; see the notes after them."], "sort": "an attack at the N that anchors the inhibitor, with a ligand going to the face's W", "lengths_at_its_top_Å": {"Hf–I, parting": 2.84, "Hf–N, forming": 3.13}, "barrier_eV": {"r²SCAN+rVV10": 0.7, "rev-vdW-DF2": 0.76, "optB88-vdW": 0.78, "spread": "0.08 eV (11%)"}, "top_eV": {"r²SCAN+rVV10": 0.11, "rev-vdW-DF2": 0.26, "optB88-vdW": 0.09, "spread": "0.17 eV (155%)"}, "reaction_energy_with_the_by_product_in_the_gas_eV": {"r²SCAN+rVV10": -1.1, "rev-vdW-DF2": -0.99, "optB88-vdW": -0.91, "spread": "0.19 eV (17%)"}, "vibrations": "estimated", "log10_prefactor_per_second_at_250_C": 12.1, "notes_on_the_results": {"doubts": ["Its saddle wasn't followed down to the reactants and the products.", "The surface without what leaves was built afresh from the undisturbed layer, which gave a lower form than the search's own. No path to that form was searched."]}}, "log10_rate_of_the_fastest_reaction_per_site_per_second": {"r²SCAN+rVV10": [-4.3, -3.9, -3.6], "rev-vdW-DF2": [-6.1, -5.3, -4.7], "optB88-vdW": [-4.1, -3.7, -3.4], "spread": [2.0, 1.6, 1.3]}, "notes_on_the_results": {"doubts": ["The whole precursor binds more strongly once it has entered between the inhibitors, which is listed as a reaction."]}}, "SiO₂": {"cell": "1.45 nm², with 152 atoms in the slab and its layer, 1×1 k-points and a cutoff of 540 eV", "whole_molecule": {"held_by": "bonding of its Hf to the face's O, bonding of its Hf to an inhibitor's N and hydrogen bonding of its I to the face's H", "shortest_distances_Å": {"its I to the face's H": 2.78, "its Hf to an inhibitor's N": 2.56, "its Hf to the face's O": 2.31}, "height_of_its_Hf_above_the_undisturbed_layer's_highest_heavy_atom_Å": -0.3, "bader_charge_of_the_bound_molecule_e": 0.04, "binding_energy_eV": {"r²SCAN+rVV10": -0.65, "rev-vdW-DF2": -0.26, "optB88-vdW": -0.58, "HSE06-D3(BJ)": -0.94, "ωB97M-V": -1.13, "spread": "0.87 eV (134%)"}, "vibrations": "estimated", "desorption": {"log10_prefactor_per_second_at_250_C": 18.5, "log10_rate_constant_per_second": {"r²SCAN+rVV10": [10.6, 12.2, "at once"], "rev-vdW-DF2": ["at once", "at once", "at once"], "optB88-vdW": [11.5, 12.9, "at once"], "HSE06-D3(BJ)": [7.2, 9.4, 10.8], "ωB97M-V": [4.9, 7.5, 9.3]}}}, "fastest_reaction_by_r²SCAN+rVV10_at_250_C": {"equation": "O–H* + HfI₄ → O–HfI₃* + HI", "sort": "exchange of its I with the face's O–H", "lengths_at_its_top_Å": {"O–H, parting": 1.37, "H–I, forming": 1.8, "Hf–O, forming": 2.04}, "barrier_eV": {"r²SCAN+rVV10": 0.6, "rev-vdW-DF2": 0.49, "optB88-vdW": 0.53, "HSE06-D3(BJ)": 0.64, "ωB97M-V": 0.76, "spread": "0.27 eV (45%)"}, "top_eV": {"r²SCAN+rVV10": -0.05, "rev-vdW-DF2": 0.23, "optB88-vdW": -0.05, "HSE06-D3(BJ)": -0.3, "ωB97M-V": -0.37, "spread": "0.60 eV"}, "reaction_energy_with_the_by_product_in_the_gas_eV": {"r²SCAN+rVV10": -0.48, "rev-vdW-DF2": -0.29, "optB88-vdW": -0.54, "HSE06-D3(BJ)": -0.62, "ωB97M-V": -0.9, "spread": "0.61 eV (127%)"}, "desorption_barrier_of_the_by_product_eV": "The products lie under 0.1 eV higher apart than where the path ended, which may be a strained state.", "vibrations": "calculated and from the clean face and estimated", "log10_prefactor_per_second_at_250_C": 13.1}, "log10_rate_of_the_fastest_reaction_per_site_per_second": {"r²SCAN+rVV10": [-0.6, -0.8, -1.0], "rev-vdW-DF2": [-3.9, -3.5, -3.2], "optB88-vdW": [-0.6, -0.8, -0.9], "HSE06-D3(BJ)": [2.5, 1.7, 1.1], "ωB97M-V": [3.1, 2.3, 1.7], "spread": [7.0, 5.8, 4.9]}, "other_reactions": [{"equation": "O–[C₄H₁₂NSi]* + HfI₄ → O–HfI₃* + [C₄H₁₂NSi]I, where the inhibitor's group is in square brackets", "r²SCAN+rVV10": {"reaction_energy_with_the_by_product_in_the_gas_eV": 0.15}}]}}, "precursor_on_a_layer_with_one_molecule_missing": {"W(110)": {"note": "These take the layer as given, though r²SCAN+rVV10 doesn't show it to stay at 150 or 250 or 350 °C.", "cell": "1.48 nm², with 111 atoms in the slab and its layer, 2×2 k-points and a cutoff of 510 eV", "not_searched": ["No further reaction was searched, since in the learned potential the precursor reacts freely with the face itself."], "whole_molecule": {"held_by": "bonding of its Hf to the face's W and bonding of its I to the face's W", "shortest_distances_Å": {"its Hf to the face's W": 2.79}, "height_of_its_Hf_above_the_undisturbed_layer's_highest_heavy_atom_Å": -1.3, "bader_charge_of_the_bound_molecule_e": -0.55, "binding_energy_eV": {"r²SCAN+rVV10": -4.54, "rev-vdW-DF2": -3.99, "optB88-vdW": -3.8, "spread": "0.74 eV (16%)"}, "vibrations": "estimated", "desorption": {"log10_prefactor_per_second_at_250_C": 18.8, "log10_rate_constant_per_second": {"r²SCAN+rVV10": [-34.6, -24.3, -17.4], "rev-vdW-DF2": [-27.9, -19.0, -12.9], "optB88-vdW": [-25.7, -17.2, -11.4], "spread": [8.9, 7.1, 6.0]}}}, "fastest_reaction_by_r²SCAN+rVV10_at_250_C": {"equation": "HfI₄ → its products* (Hf–I parted)", "doubts": ["Some of these results are doubtful; see the notes after them."], "sort": "the reaction of a pose as DFT relaxed it", "reaction_energy_eV": {"r²SCAN+rVV10": -4.8, "rev-vdW-DF2": -4.26, "optB88-vdW": -4.12, "spread": "0.68 eV (14%)"}, "vibrations": "estimated", "notes_on_the_results": {"doubts": ["No barrier was found on the path to its product, so its rate is an upper limit.", "That nothing hinders its way from the gas is the learned potential's finding alone."]}}, "log10_rate_of_the_fastest_reaction_per_site_per_second": {"r²SCAN+rVV10": [4.0, 3.9, 3.9], "rev-vdW-DF2": [4.0, 3.9, 3.9], "optB88-vdW": [4.0, 3.9, 3.9], "spread": [0.0, 0.0, 0.0]}, "other_reactions": [{"equation": "HfI₄ → HfI₃* + I*", "r²SCAN+rVV10": {"reaction_energy_eV": -4.83}, "notes_on_the_results": {"doubts": ["At 250 °C its product mostly falls back."]}}]}, "SiO₂": {"cell": "1.45 nm², with 135 atoms in the slab and its layer, 1×1 k-points and a cutoff of 540 eV", "whole_molecule": {"held_by": "bonding of its Hf to the face's O, bonding of its Hf to an inhibitor's N and hydrogen bonding of its I to the face's H", "shortest_distances_Å": {"its I to the face's H": 2.74, "its Hf to an inhibitor's N": 2.63, "its Hf to the face's O": 2.23}, "height_of_its_Hf_above_the_undisturbed_layer's_highest_heavy_atom_Å": -0.8, "bader_charge_of_the_bound_molecule_e": 0.02, "binding_energy_eV": {"r²SCAN+rVV10": -0.82, "rev-vdW-DF2": -0.52, "optB88-vdW": -0.8, "HSE06-D3(BJ)": -1.12, "ωB97M-V": -1.21, "spread": "0.69 eV (84%)"}, "vibrations": "estimated", "desorption": {"log10_prefactor_per_second_at_250_C": 18.4, "log10_rate_constant_per_second": {"r²SCAN+rVV10": [8.1, 10.1, 11.4], "rev-vdW-DF2": [11.7, 13.0, "at once"], "optB88-vdW": [8.4, 10.3, 11.6], "HSE06-D3(BJ)": [4.5, 7.2, 9.0], "ωB97M-V": [3.5, 6.3, 8.3], "spread": [8.2, 6.7, null]}}}, "log10_rate_of_the_fastest_reaction_per_site_per_second": {"r²SCAN+rVV10": [1.9, 1.2, 0.8], "rev-vdW-DF2": [-0.4, -0.7, -0.8], "optB88-vdW": [3.4, 2.6, 1.9], "HSE06-D3(BJ)": [3.9, 3.5, 2.8], "ωB97M-V": [3.8, 3.5, 2.8], "spread": [4.3, 4.2, 3.6]}, "other_reactions": [{"equation": "O–[C₄H₁₂NSi]* + HfI₄ → O–HfI₃* + [C₄H₁₂NSi]I, where the inhibitor's group is in square brackets", "r²SCAN+rVV10": {"reaction_energy_with_the_by_product_in_the_gas_eV": 0.4}, "notes_on_the_results": {"doubts": ["The search met a form of the layer that lies 0.30 eV below the one that it was given, and its energies count from that."]}}], "notes_on_the_results": {"doubts": ["The search met a form of the layer that lies 0.30 eV below the one that it was given, and its energies count from that."]}}}, "comparison": {"about": "These are calculated steps on ideal slabs, and no forecast of whether or where a film grows, even where the methods agree. A rule that we built on such steps called 22 of 50 published cases of selective deposition rightly (44%), where always saying “no selectivity” gets 25. What follows comes from the same states as the rates above. The precursor's uptake is how often an empty site gains it for at least a second. Where the bound molecule stays that long, every collision is assumed to count, less any that a calculated saddle before that state turns back. Otherwise it's the collisions times the chance of its likeliest reaction that leaves its central atom there. It has a range where a product can fall back or carry that atom off, or where the whole molecule, if it ignored its neighbours, would fill most sites but leaves within a second, as the further step that uses that state up takes a second or no time. Where r²SCAN+rVV10 has a by-product leave within that second, its calculated exit is the further step, and gives no range. By our own criterion the inhibitor stays where a lone molecule takes the layer's form within 100 s at 100 Pa, and then can't return to the gas within a second. A form that loses an H to a metal, or an acidic one to a bare metallic nitride's N or a metal's adsorbed O (whose hop to the metal is assumed), stays instead unless it's over 0.2 eV uphill in free energy, with that H adsorbed or gone as H₂ at 0.1 Pa, and always where we lack the H's energy. The layer is then taken to be complete, unless heat removes one of its molecules, or takes one over the top of a scission on a metal (other than a β hydrogen's), within a second, which may only thin it, and the precursor then has no rate. Nor has it where a form that wouldn't last crosses such a top, or loses one of two fragments other than H, sooner than it returns to the gas. Otherwise, where no form stays the surface is taken to be clean, though a few molecules may still break there, and where only another form does, whose layer wasn't calculated, the precursor has no rate. A layer is full by our own cut-off on what a further molecule gains, and a missing molecule's site is as it was before the inhibitor came. Further bonds, cross-links and reactions of a molecule's leftover ligands are left out, and only a few sorts of loss were searched. A form that has given off a by-product is assumed not to return, though on a hydroxylated oxide it might, by taking a neighbouring OH's proton.", "the_inhibitor's_fate": {"W(110)": {"note": "These leave out a possible way of decomposing, which wasn't searched.", "r²SCAN+rVV10": ["thins or decomposes", "thins or decomposes", "thins or decomposes"], "rev-vdW-DF2": ["thins or decomposes", "thins or decomposes", "thins or decomposes"], "optB88-vdW": ["thins or decomposes", "thins or decomposes", "thins or decomposes"]}, "SiO₂": {"r²SCAN+rVV10": ["stays", "stays", "stays"], "rev-vdW-DF2": ["stays", "stays", "stays"], "optB88-vdW": ["stays", "stays", "stays"], "HSE06-D3(BJ)": ["stays", "stays", "stays"], "ωB97M-V": ["stays", "stays", "stays"]}}, "log10_of_the_precursor's_uptake_on_W(110)_over_that_on_SiO₂": {"without the inhibitor": {"r²SCAN+rVV10": [0.0, 0.0, 0.0], "rev-vdW-DF2": [0.0, 0.0, 0.2], "optB88-vdW": [0.0, 0.0, 0.0], "spread": [0.0, 0.0, 0.2]}}, "at_250_C": {"the inhibitor": "By r²SCAN+rVV10, on W(110) the inhibitor thins or decomposes, and on SiO₂ it stays. On W(110) heat breaks up a better-held molecule of the layer in very roughly 10^-6 s (C₄H₁₂NSi* → CH₃* + C₃H₉NSi*, +0.5 eV), though its fragments may rejoin. What that leaves can differ from the calculated gap. On W(110) H₂O removes a better-held molecule of the layer in about 10^1 s (C₄H₁₂NSi* + H₂O → C₄H₁₃NOSi + H*, +0.5 eV), which may only thin it, as it's crowded. What that leaves can differ from the calculated gap. On SiO₂ one more molecule would still lower the free energy, by up to 0.5 eV, so a real layer may be denser, and may block better. On SiO₂ each of its molecules keeps a reactive group on its Si, whose further reactions are left out.", "without the inhibitor": "By r²SCAN+rVV10, on W(110) the precursor binds by 5.5 eV and stays, and is assumed to be taken up at every collision, which is an upper limit, as any barrier on its way in is left out. On SiO₂ the precursor is taken up by reacting (O–H* + HfI₄ → O–HfI₃* + HI), at about 10^4 s⁻¹. Its calculated uptake is within tenfold on the two by all 3 methods. It's over 1 s⁻¹ on both by all 3 methods."}}}